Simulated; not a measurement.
{"formula": "Ba2RhCu", "space_group": "Amm2", "property": "Bader charges", "method": {"name": "r²SCAN, with Bader's analysis of the density", "program": "our DFT code", "known_error": "In our tests on over 100 crystals, our DFT code's and VASP's mean charges of an element differed by 0.01 e in the median, and by about 0.3 e at most, in perchlorates, where our DFT code's match a calculation with all the electrons."}, "notes": ["Sites are numbered by element in the order of the structure's list, and are given only where an element's atoms differ by 0.05 e or more.", "A Bader charge is not an oxidation state: in a salt it's usually smaller, and in an alloy it also counts how the atoms share the space.", "Our own script averages the atoms' charges, and gives any maximum of the density on a bond between two like atoms of a non-metal or metalloid to those atoms.", "Electrons between the atoms, as in an electride, count as an atom's unless the density has a maximum there."], "caution": "The crystal's structure or ground state is in some doubt; see the notes after the results.", "values": {"mean_charges_e": {"Ba": 1.05, "Rh": -1.37, "Cu": -0.73}, "charges_of_unlike_sites_e": {"Ba1": 1.02, "Ba2": 1.08}, "mean_basin_volumes_Å3": {"Ba": 31.1, "Rh": 32.9, "Cu": 25.2}}, "structure": {"cell": {"a": 4.64, "b": 4.651, "c": 11.14}, "sites": [["Ba", "2a", 0, 0, 0], ["Ba", "2b", 0.5, 0, 0.2839], ["Rh", "2a", 0, 0, 0.6756], ["Cu", "2b", 0.5, 0, 0.5946]], "relaxed_in": "r²SCAN", "starting_structure": "a calculated one from the Alexandria database"}, "ground_state": {"method": "r²SCAN", "program": "our DFT code", "energy_above_hull_meV_per_atom": 56, "magnetic_order": "none"}, "notes_on_the_results": {"notes": ["The remaining notes are on the crystal's structure and ground state.", "The crystal lies 56 meV per atom above another structure of this formula, one from OQMD in space group P6_3/mmc."]}, "run_times": {"this_property": ["Our DFT code, r²SCAN single point with Bader charges (4 atoms, 1,728 k-points): 1.7 min on 4 vCPUs (Intel Xeon)."]}}